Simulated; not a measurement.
{"formula": "Mg5Pt4Au", "space_group": "P4/mmm", "property": "surface energy and work function", "of": {"face": "(0 0 1)", "terminations": ["Au, with Mg at 1.90 Å beneath it as cut", "Mg, with Pt at 1.68 Å, Mg at 3.42 Å, Pt at 5.13 Å, Mg at 6.84 Å, Pt at 8.56 Å, Mg at 10.27 Å and Pt at 12.01 Å beneath it as cut"]}, "method": {"name": "r²SCAN on a slab", "program": "dft", "known_error": "In our r²SCAN tests, work functions were 0.2 eV too low on average and up to 0.7 (37 faces of 16 crystals), and five elements' mean surface energies within 21% of measurement; compounds' are untested."}, "notes": ["The surface stress is rough: in our test on one face of a metal, it went from 0.8 to 1.9 N/m with the mesh and the thickness.", "The cut breaks 44.2 Mg–Au (2.85 Å) bonds per nm², for the two new faces together.", "The slab's two sides differ, so its energy and stress are their means, and any pair of numbers is in the order of the terminations.", "The slab is bare and stoichiometric. A learned potential (PET-OMat) chose its cut and starting positions, from which r²SCAN relaxed it, with its middle held. A reconstruction may have been missed, and no other thickness was tried.", "The values leave out spin–orbit coupling."], "structure": {"cell": {"a": 3.009, "c": 17.495}, "sites": [["Mg", "1a", 0, 0, 0], ["Mg", "2g", 0, 0, 0.1959], ["Mg", "2g", 0, 0, 0.3912], ["Pt", "2h", 0.5, 0.5, 0.0982], ["Pt", "2h", 0.5, 0.5, 0.2951], ["Au", "1d", 0.5, 0.5, 0.5]], "relaxed_in": "r²SCAN", "starting_structure": "a calculated one from the Alexandria database", "slab": {"atoms": 10, "thickness_A": 17.5, "surface_cell": {"a": 3.01, "b": 3.01, "gamma": 90.0}}}, "values": {"mean_surface_energy_J_per_m2": 1.18, "work_function_eV": [4.64, 3.46], "mean_tensile_surface_stress_averaged_over_directions_N_per_m": 1.5, "outer_atoms_move_out_from_slab_middle_A": [{"Au": -0.09}, {"Mg": -0.04}]}, "ground_state": {"method": "r²SCAN", "program": "dft", "energy_above_hull_meV_per_atom": 5, "magnetic_order": "none"}, "notes_on_the_results": {"notes": ["Another cut of this face gives 1.17 J/m²."]}, "run_times": {"this_property": ["The learned potential PET-OMat, first guess at the structure, which DFT may not use (10 atoms): 8 s on 4 vCPUs (AMD EPYC).", "The learned potential PET-OMat, screening and relaxations of candidate slabs, 3 runs (at most 112 atoms): from 35 s (1 face) to 2.0 min (15 faces) on 16 vCPUs (Intel Xeon), summing to 3.4 min.", "r²SCAN relaxation in a fixed cell, 5 runs (cell with vacuum): from 9 s (10 atoms, 144 k-points, 4 steps) to 2.8 min (40 atoms, 36 k-points, 4 steps) on 16 vCPUs (Intel Xeon), summing to 6.9 min.", "r²SCAN single point (10 atoms, 324 k-points, cell with vacuum): 22 s on 4 vCPUs (Intel Xeon).", "r²SCAN single point, 8 runs: from 10 s (10 atoms, 1,296 k-points) to 3.0 min (40 atoms, 72 k-points, cell with vacuum) on 16 vCPUs (Intel Xeon), summing to 8.1 min.", "Together these used 4.9 vCPU-hours.", "These runs were for 5 cuts of its faces together."]}}